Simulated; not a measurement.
{"formula": "Sc2Zn3Ge3", "space_group": "Pmmm", "property": "Bader charges", "method": {"name": "r²SCAN, with Bader's analysis of the density", "program": "our DFT code", "known_error": "In our tests on over 100 crystals, our DFT code's and VASP's mean charges of an element differed by 0.01 e in the median, and by about 0.3 e at most, in perchlorates, where our DFT code's match a calculation with all the electrons."}, "notes": ["Sites are numbered by element in the order of the structure's list, and are given only where an element's atoms differ by 0.05 e or more.", "A Bader charge is not an oxidation state: in a salt it's usually smaller, and in an alloy it also counts how the atoms share the space.", "Our own script averages the atoms' charges, and gives any maximum of the density on a bond between two like atoms of a non-metal or metalloid to those atoms.", "Electrons between the atoms, as in an electride, count as an atom's unless the density has a maximum there."], "values": {"mean_charges_e": {"Sc": 1.45, "Zn": -0.18, "Ge": -0.79}, "charges_of_unlike_sites_e": {"Zn1": -0.25, "Zn2": -0.14, "Ge1": -0.91, "Ge2": -0.76, "Ge3": -0.71}, "mean_basin_volumes_Å3": {"Sc": 11.0, "Zn": 16.1, "Ge": 21.0}}, "structure": {"cell": {"a": 4.048, "b": 4.185, "c": 7.87}, "sites": [["Sc", "2q", 0, 0, 0.257], ["Zn", "1e", 0, 0.5, 0], ["Zn", "2t", 0.5, 0.5, 0.2384], ["Ge", "1b", 0.5, 0, 0], ["Ge", "1d", 0.5, 0, 0.5], ["Ge", "1g", 0, 0.5, 0.5]], "relaxed_in": "r²SCAN", "starting_structure": "a calculated one from the Alexandria database"}, "ground_state": {"method": "r²SCAN", "program": "our DFT code", "energy_above_hull_meV_per_atom": 79, "magnetic_order": "none"}, "run_times": {"this_property": ["Our DFT code, r²SCAN single point with Bader charges (8 atoms, 648 k-points): 32 s on 4 vCPUs (AMD EPYC)."]}}